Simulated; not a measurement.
{"formula": "C14H14B2CuN2O8S4", "space_group": "P-1", "property": "band gap", "method": {"name": "HSE06, without phonons or spin–orbit coupling", "program": "dft", "known_error": "In our tests on nine magnetic oxides of copper, HSE06's gap was always wider than the measured one, by 1.4 eV on average."}, "notes": ["The least direct gap is taken within one spin.", "HSE06's band edges were sought on its k-mesh, at points where the ground state's bands lie at or near their edges, and where its own levels pointed to a narrower gap. So a place that symmetry doesn't fix is usually taken from those bands, and is only rough.", "Coordinates of k are in the reciprocal axes of the conventional cell.", "The remaining notes are on the crystal's structure and ground state.", "r²SCAN+rVV10 can choose the wrong magnetic order, or give one to a crystal that really has none."], "caution": "The crystal's structure or ground state is in some doubt; see the notes after the results.", "structure": {"cell": {"a": 3.738, "b": 9.873, "c": 13.408, "alpha": 100.13, "beta": 95.85, "gamma": 95.56}, "sites": [["N", "2i", 0.0398, 0.416, 0.7394], ["H", "2i", 0.1518, 0.6466, 0.1346], ["H", "2i", 0.1095, 0.8869, 0.6697], ["H", "2i", 0.1605, 0.5077, 0.786], ["H", "2i", 0.2284, 0.4741, 0.6121], ["H", "2i", 0.2738, 0.328, 0.362], ["H", "2i", 0.3712, 0.9295, 0.4226], ["H", "2i", 0.4324, 0.8775, 0.2375], ["Cu", "1a", 0, 0, 0], ["B", "2i", -0.0057, 0.2431, 0.4611], ["C", "2i", 0.068, 0.7322, 0.4229], ["C", "2i", 0.0779, 0.3921, 0.6397], ["C", "2i", 0.1386, 0.6768, 0.2157], ["C", "2i", 0.2539, 0.8302, 0.3774], ["C", "2i", 0.2903, 0.8026, 0.2738], ["C", "2i", 0.363, 0.2533, 0.1744], ["C", "2i", 0.5083, 0.2865, 0.0766], ["O", "2i", 0.1662, 0.8776, 0.5996], ["O", "2i", 0.2117, 0.3434, 0.4325], ["O", "2i", 0.2789, 0.6079, 0.9141], ["O", "2i", 0.4528, 0.3417, 0.2527], ["S", "2i", 0.0966, 0.1008, 0.1699], ["S", "2i", 0.3723, 0.1747, 0.9628]], "relaxed_in": "r²SCAN+rVV10", "starting_structure": "a measured one from the Crystallography Open Database"}, "values": {"band_gap_eV": 2.11, "gap_type": "between opposite spins", "valence_top_at": "zone-boundary point k = (0, 0.5, −0.5)", "conduction_bottom_at": "Γ", "least_direct_gap_eV": 2.16, "least_direct_gap_at": "near k = (0.09, 0.39, −0.01)", "sizes_of_the_largest_moments_within_atomic_spheres_μB": {"Cu": 0.49}}, "ground_state": {"method": "r²SCAN+rVV10", "program": "dft", "energy_above_hull_meV_per_atom": 224, "band_gap_eV": 0.9, "magnetic_order": "ferromagnetic", "kind_of_order_is_decided_in_this_method": false}, "notes_on_the_results": {"notes": ["The valence top is in the majority spin, and the conduction bottom in the other.", "The remaining notes are on the crystal's structure and ground state.", "Its volume ends 6% smaller than in the measured structure from which it began. The calculation leaves out thermal and zero-point expansion.", "The magnetic order is undecided, since the lowest states are too close to rank with confidence."]}, "run_times": {"this_property": ["HSE06 single point with band energies (45 atoms, 20 k-points, bands at 6 k-points, spin-polarised): 48 s on 32 vCPUs (AMD EPYC)."]}}